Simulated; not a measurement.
{"formula": "LaMgPd2Ge2", "space_group": "P-3m1", "property": "surface energy and work function", "of": {"face": "(0 0 0 1)", "termination": "half a plane of La, with Ge at 1.99 Å beneath it as cut"}, "method": {"name": "r²SCAN on a slab", "program": "dft", "known_error": "In our r²SCAN tests, work functions were 0.2 eV too low on average and up to 0.7 (37 faces of 16 crystals), and five elements' mean surface energies within 21% of measurement; compounds' are untested."}, "notes": ["The surface stress is rough: in our test on one face of a metal, it went from 0.8 to 1.9 N/m with the mesh and the thickness.", "The cut leaves half of one plane on each side, and a face that ends in a whole plane can have very different values.", "The cut breaks 18.3 La–Ge (3.20 Å), 18.3 La–Pd (3.49 Å) and 6.1 La–Mg (3.56 Å) bonds per nm², for the two new faces together.", "The slab is bare and stoichiometric. A learned potential (PET-OMat) chose its cut and starting positions, from which r²SCAN relaxed it. A reconstruction may have been missed, and no other thickness was tried."], "values": {"surface_energy_J_per_m2": 1.38, "work_function_eV": 2.06, "tensile_surface_stress_averaged_over_directions_N_per_m": 0.1, "outer_atoms_move_out_from_slab_middle_A": {"La": -0.38}}, "structure": {"cell": {"a": 4.353, "c": 7.126}, "sites": [["La", "1a", 0, 0, 0], ["Mg", "1b", 0, 0, 0.5], ["Pd", "2d", "1/3", "2/3", 0.3392], ["Ge", "2d", "1/3", "2/3", 0.7213]], "relaxed_in": "r²SCAN", "starting_structure": "a calculated one from the Alexandria database", "slab": {"atoms": 24, "thickness_A": 14.3, "surface_cell": {"a": 4.35, "b": 7.54, "gamma": 90.0}}}, "ground_state": {"method": "r²SCAN", "program": "dft", "energy_above_hull_meV_per_atom": 13, "magnetic_order": "none"}, "notes_on_the_results": {"notes": ["Another cut of this face gives 1.35 J/m², as the mean of its two sides."]}, "run_times": {"this_property": ["The learned potential PET-OMat, first guess at the structure, which DFT may not use (6 atoms): 8 s on 4 vCPUs (AMD EPYC).", "The learned potential PET-OMat, screening and relaxations of candidate slabs, 3 runs (at most 112 atoms): from 28 s (1 face) to 4.0 min (12 faces) on 16 vCPUs (AMD EPYC), summing to 5.2 min.", "r²SCAN relaxation in a fixed cell, 6 runs (cell with vacuum): from 9 s (12 atoms, 81 k-points, 4 steps) to 98 s (48 atoms, 27 k-points, 7 steps) on 16 vCPUs, summing to 5.3 min.", "r²SCAN single point, 8 runs: from 25 s (24 atoms, 104 k-points, cell with vacuum) to 92 s (48 atoms, 52 k-points, cell with vacuum) on 16 vCPUs (AMD EPYC), summing to 5.8 min.", "r²SCAN single point, 4 runs: from 32 s (6 atoms, 1,690 k-points) to 3.7 min (6 atoms, 1,872 k-points) on 4 vCPUs (Intel Xeon), summing to 7.5 min.", "Together these used 4.9 vCPU-hours.", "These runs were for 6 cuts of its faces together."]}}